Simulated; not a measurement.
{"formula": "Ba3Cr2O8", "space_group": "C2", "property": "surface energy and band edges", "of": {"face": "(0 0 1)", "termination": "Ba, with 3 O at 0.56 Å beneath it as cut"}, "method": {"name": "r²SCAN+U (U = 1 eV on Cr) on a slab, with HSE06 for the band edges that are marked so", "program": "dft", "known_error": "Magnets with a gap are untested, and on ten faces of other crystals ionisation energies were on average 0.8 eV too low in r²SCAN and 0.4 eV off in HSE06, and up to 1.7 and 1.1 too low. No slab in those tests had a U."}, "notes": ["The slab was started in the crystal's magnetic order, and no other was tried at the face.", "The band edges are the crystal's own, and leave out the face's states in the gap.", "The moments are sizes, for each element's outermost atoms, however deep those lie. Each is within a sphere whose radius is about 0.4 of its atom's shortest bond, so a change in that bond at the face changes the value by that alone.", "The cut breaks 21.0 Ba–O (2.81 to 2.85 Å) bonds per nm², for the two new faces together.", "The slab is bare and stoichiometric. A learned potential (PET-OMat) chose its cut and starting positions, from which r²SCAN+U relaxed it, with its middle held. A reconstruction may have been missed.", "The remaining notes are on the crystal's structure and ground state.", "r²SCAN+U can choose the wrong magnetic order, or give one to a crystal that really has none.", "With a U, an order of the d orbitals can distort a crystal far more than it really does."], "caution": "Some of these results are doubtful; see the notes after them.", "values": {"surface_energy_J_per_m2": 0.53, "ionisation_energy_eV": 2.39, "electron_affinity_eV": 1.83, "ionisation_energy_hse06_eV": 3.6, "electron_affinity_hse06_eV": 1.28, "gap_at_face_eV": 0.28, "filled_surface_states_above_valence_top_eV": 0.28, "tensile_surface_stress_averaged_over_directions_N_per_m": 0.6, "outer_atoms_move_out_from_slab_middle_A": {"Ba": -0.15}, "moment_within_spheres_of_topmost_atoms_μB": {"Cr": 0.76}, "their_moment_within_spheres_in_the_crystal_μB": {"Cr": 0.77}}, "structure": {"cell": {"a": 9.951, "b": 5.753, "c": 7.852, "beta": 114.84}, "sites": [["Ba", "2a", 0, 0, 0], ["Ba", "4c", 0.2057, 0.9774, 0.6177], ["Cr", "4c", 0.0932, 0.4773, 0.7795], ["O", "4c", 0.0115, 0.7212, 0.2986], ["O", "4c", 0.0169, 0.2391, 0.3078], ["O", "4c", 0.1706, 0.4458, 0.0142], ["O", "4c", 0.2263, 0.4838, 0.6964]], "relaxed_in": "r²SCAN+U (U = 1 eV on Cr)", "starting_structure": "a measured one from the Crystallography Open Database", "slab": {"atoms": 39, "thickness_A": 21.4, "surface_cell": {"a": 5.75, "b": 5.75, "gamma": 120.0}}}, "ground_state": {"method": "r²SCAN+U", "program": "dft", "energy_above_hull_meV_per_atom": 0, "magnetic_order": "ferromagnetic"}, "notes_on_the_results": {"notes": ["In HSE06 the crystal and the slab may have their open shells in different states, so its band edges are less sure.", "In the slab's middle, the orbitals that have a U started from the crystal's own filling. Near its faces they went on from a thinner slab's, which had started from that too. The free atoms were slightly shaken. Some or all of the outer Cr ions ended in another filling than the crystal's. The outer ions' other fillings weren't searched, and one may lie lower.", "The remaining notes are on the crystal's structure and ground state.", "The crystal's relaxation began in space group R-3m with 13 atoms in the primitive cell, and didn't keep that symmetry.", "In our tests on oxides of tetravalent or pentavalent Cr, so narrow a gap in r²SCAN with a U was typically a quarter of HSE06's. So it may be several times too narrow, though the only one that we could set against measurement was too wide."]}, "run_times": {"this_property": ["The learned potential PET-OMat, first guess at the structure, which DFT may not use (13 atoms): 11 s on 4 vCPUs (AMD EPYC).", "The learned potential PET-OMat, screening and relaxations of candidate slabs, 3 runs (at most 96 atoms): from 2.6 min (1 face) to 5.1 min (12 faces) on 16 vCPUs (AMD EPYC), summing to 10 min.", "r²SCAN+U relaxation in a fixed cell, 16 runs (spin-polarised): from 46 s (13 atoms, 140 k-points, 6 steps) to 17 min (78 atoms, 21 k-points, cell with vacuum, 8 steps) on 16 vCPUs (AMD EPYC), summing to 99 min.", "r²SCAN+U single point, 18 runs (spin-polarised): from 15 s (13 atoms, 5×5×5 k-mesh) to 27 min (130 atoms, 12 k-points, cell with vacuum) on 16 vCPUs, summing to 70 min.", "r²SCAN+U single point, 5 runs (spin-polarised, cell with vacuum): from 5.8 min to 14 min (both of those: 65 atoms, 70 k-points) on 32 vCPUs (AMD EPYC), summing to 46 min.", "r²SCAN+U single point with band energies (39 atoms, 25 k-points, bands at 38 k-points, spin-polarised, cell with vacuum): 3.5 min on 16 vCPUs (AMD EPYC).", "r²SCAN+U single point with band energies, 2 runs (13 atoms, bands at 1 k-point, spin-polarised): 20 s (45 k-points) and 39 s (100 k-points) on 4 vCPUs (AMD EPYC).", "r²SCAN+U single point with band energies, 2 runs (65 atoms, 70 k-points, bands at 29 k-points, spin-polarised, cell with vacuum): 7.0 to 7.2 min each on 32 vCPUs (AMD EPYC).", "HSE06 single point with band energies (13 atoms, 45 k-points, bands at 3 k-points, spin-polarised): 68 s on 16 vCPUs (AMD EPYC).", "HSE06 single point, 3 runs (spin-polarised, cell with vacuum): from 34 min (26 atoms, 9 k-points) to 2.2 h (39 atoms, 12 k-points) on 16 vCPUs (AMD EPYC), summing to 4.6 h.", "r²SCAN+U single point, unfinished (130 atoms, 35 k-points, spin-polarised, cell with vacuum): 18 min on 32 vCPUs (AMD EPYC).", "r²SCAN+U single point, with its SCF unconverged, 2 runs (130 atoms, 12 k-points, spin-polarised, cell with vacuum): 72 min to 2.4 h each on 32 vCPUs (AMD EPYC).", "r²SCAN+U single point, out of memory (130 atoms, 12 k-points, spin-polarised, cell with vacuum): 20 s on 32 vCPUs (AMD EPYC).", "Together these used 281 vCPU-hours.", "These runs were for 6 cuts of its faces together."]}}